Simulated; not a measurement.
{"formula": "BaPtZn3", "space_group": "Imma", "property": "optical response and colour of a metal", "method": {"name": "r²SCAN", "program": "dft", "known_error": "In our tests on 21 metals, its reflectance near 633 nm missed the measured one by 4 percentage points in the median, but by 19 to 28 in copper, TiN and AuAl₂, and in an earlier test by 38 in VN."}, "notes": ["The spectrum is that of independent particles, without local fields or spin–orbit coupling. The free electrons' damping isn't calculated, but taken as 0.1 eV. The transitions between bands are smeared by 0.1 eV, and their lifetimes, which would smooth peaks and dips, are left out.", "A reflectance is a flat surface's at normal incidence, and the colour is that of its mirror reflection in daylight. They and ε are means over polarisations. The film is free-standing and has that mean ε, and the sunlight is AM1.5G. The sphere is far smaller than the wavelength, and a value for a range is a mean over photon energy. The dip is the lowest clear local minimum from 390 to 750 nm, and its place is only rough.", "The lowest plasmon is taken as the first energy at which ε₁ rises through zero with an ε₂ under 2, or under 5 if that zero is sharp. The strongest peak of energy loss can lie far higher. Over 8 eV ε₁ often grazes zero, so the plasmon can be many eV wide, and another zero could have counted. Its energy hasn't been tested against measurement."], "values": {"unscreened_plasma_energy_of_free_electrons_eV": 2.78, "least_unscreened_plasma_energy_over_polarisations_eV": 2.3, "polarisation_of_plasmon_and_onset": "along c", "lowest_plasmon_eV": 10.91, "interband_onset_eV": null, "reflectance_percent": {"450 nm": 42, "550 nm": 43, "633 nm": 44, "650 nm": 45}, "permittivity_at_633_nm": {"ε1": 0.33, "ε2": 12}, "dip_in_reflectance": {"wavelength_nm": 500, "reflectance_percent": 40}, "interband_ε2": {"0.5 eV": 78, "0.75 eV": 37, "1 eV": 22, "1.25 eV": 15, "1.5 eV": 15, "2 eV": 12, "3 eV": 10, "5 eV": 5.6}, "colour_CIELAB": {"L*": 72, "a*": 3, "b*": 2, "C*": 3}, "sunlight_absorbed_by_an_opaque_piece_percent": 48, "daylight_through_a_10_nm_film_percent": 38, "width_of_hyperbolic_range_eV": 0.0, "absorption_of_a_small_sphere_in_water_um2_per_um3": {"400 to 700 nm": 20, "700 to 1350 nm": 8.8}, "mean_interband_ε2_from_800_to_2500_nm": 29}, "structure": {"cell": {"a": 6.462, "b": 9.587, "c": 7.261}, "sites": [["Ba", "4e", 0, 0.25, 0.4098], ["Pt", "4a", 0, 0, 0], ["Zn", "4e", 0, 0.25, 0.9124], ["Zn", "8g", 0.25, 0.5513, 0.25]], "relaxed_in": "r²SCAN", "starting_structure": "a calculated one from the Open Quantum Materials Database"}, "ground_state": {"method": "r²SCAN", "program": "dft", "energy_above_hull_meV_per_atom": 0, "magnetic_order": "none"}, "notes_on_the_results": {"notes": ["The free electrons' plasma energy is 2.78 eV (2.3 along a, 3.0 along b and 3.0 along c). The plasmon is given for light polarised along c, where the crystal conducts best. That polarisation's ε₁ first rises through zero at 1.88 eV, but with an ε₂ of 13 that is too damped to count as a plasmon. The lowest zero that is sharp, or has little loss, is the plasmon at 10.91 eV.", "For light polarised along c, the ε₂ of the transitions between bands is already over 1 at 0.3 eV, the lowest energy that is looked at, so no onset is given. A clear window, in which it stays under 1 just above the plasmon, is looked for only where the plasmon lies under 5 eV.", "At 633 nm, by axis, ε is 2.7 + 9.0i along a, −2.9 + 14i along b and 1.2 + 13i along c. Depending on the polarisation, it reflects 36% along a, 52% along b and 45% along c, a contrast of 16 points.", "The absorption of a small sphere of it in water has no strong, clear peak between 0.5 and 5 eV, but rises to 86 μm² per μm³ by 5 eV. The sphere's plasmon needs ε₁ near −3.5 and a small ε₂.", "From 1.38 eV to 3.87 eV, ε₁ is negative for one polarisation and positive for another. But to count as hyperbolic it has to be larger in size than ε₂ in both, and no such range is 0.05 eV wide. Within that stretch it comes nearest at 2.12 eV, where ε is 3.1 + 9.1i along a, −3.1 + 12i along b and 0.96 + 15i along c."]}, "run_times": {"this_property": ["r²SCAN single point with independent-particle optics (10 atoms, 288 k-points, 144-point k-mesh for the optics, 149 bands, k·p interpolation between the k-points): 1.9 min on 4 vCPUs (AMD EPYC)."]}}